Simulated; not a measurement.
{"formula": "U2Al3C4", "space_group": "P6_3/mmc", "property": "altermagnetism and spin splitting", "method": {"name": "r²SCAN", "program": "dft", "known_error": "Its classing of a given order agreed with a second analysis for all 137 antiferromagnets in our tests, so it is as sure as the calculated order and structure."}, "notes": ["The values leave out spin–orbit coupling.", "The remaining notes are on the crystal's structure and ground state.", "A partly filled 5f shell has several states in r²SCAN, and a calculation can end in one that is up to 0.1 eV per atom above the lowest, with another gap and another ranking of the magnetic orders. In our tests, r²SCAN's volumes for metals with moments on uranium ran from 4% too small to 7% too large. In our tests against measurement, r²SCAN bound uranium's carbides too weakly, by 0.05 to 0.3 eV per atom, and most where they have least carbon.", "The moments on uranium are the spins alone, without the orbital moment, which opposes the spin and is usually as large or larger. The real moments on uranium, and their order, may be quite different, and in many such metals they vanish.", "DFT can miss strong correlation in the 5f bands of uranium, so the real states at the Fermi level may be quite different.", "r²SCAN can give a metal moments that are too large, or that the real one lacks, and can choose the wrong order."], "values": {"is_altermagnet": false, "largest_spin_moment_within_a_sphere_μB": 1.55, "best_other_order_less_best_altermagnet_meV_per_magnetic_atom": -46}, "structure": {"cell": {"a": 3.414, "c": 23.61}, "sites": [["U", "4f", "1/3", "2/3", 0.5635], ["Al", "2c", "1/3", "2/3", 0.25], ["Al", "4e", 0, 0, 0.165], ["C", "2a", 0, 0, 0], ["C", "2b", 0, 0, 0.25], ["C", "4f", "1/3", "2/3", 0.1358]], "relaxed_in": "r²SCAN", "starting_structure": "a calculated one from the Materials Project"}, "ground_state": {"method": "r²SCAN", "program": "dft", "energy_above_hull_meV_per_atom": 20, "magnetic_order": "antiferromagnetic"}, "notes_on_the_results": {"notes": ["In the calculated order, spins are parallel out to 3.41 Å, and opposed in all of the U–U pairs at 3.59 Å and in all at 4.95 Å. The real crystal's pattern can be another.", "It isn't an altermagnet, since an inversion takes one spin's atoms to the other's, which makes the two spins' bands the same at every k-point. Of the orders that were searched, the best altermagnet lies 46 meV per U higher. That compares the best order of each sort on the structure and k-points of the search's rougher runs, and so leaves out what each gains by relaxing.", "The remaining notes are on the crystal's structure and ground state.", "The crystal's relaxation began in space group P6_3mc with 18 atoms in the primitive cell, and ended within 0.03 Å of the higher symmetry of space group P6_3/mmc."]}}